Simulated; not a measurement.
{"title": "A matched pair for the selective deposition of Mo: MoO₂Br₂, with aniline as the inhibitor, on TiN(100) and on Al₂O₃", "precursor": "MoO₂Br₂ [dibromodioxomolybdenum]", "inhibitor": "aniline", "co-reactant": "H₂ [hydrogen]", "series": ["Selective deposition: each precursor, after aniline, on two surfaces. The first is bare TiN(100), and the second is amorphous Al₂O₃ with 7.2 OH per nm²", "Selective deposition: MoO₂Br₂ [dibromodioxomolybdenum], after each inhibitor, on two surfaces. The first is bare TiN(100), and the second is amorphous Al₂O₃ with 7.2 OH per nm²"], "method": "Plane-wave PAW DFT, on periodic slabs. Learned potentials quenched any glass and proposed the poses and paths, and r²SCAN+rVV10 refined the lowest, so it gives the structures, bond lengths and charges. The other functionals' energies are single points on those structures, with hybrids only where the slab has a gap. A lower pose or path may exist, and only a few sorts of first reaction were searched. On a layer those were up to three sorts at what is left of the surface, and one attack on the inhibitor.", "known_errors": "Such calculations failed our test of whether they predict a measured selectivity. A kinetic rule, which we fixed beforehand, turned their energies into a call of growth on one surface, on the other, or with no selectivity. It was right for 22 of 50 published cases (44%), where always saying “no selectivity” is right for 25. Of the 25 selective cases it got 6 and had 3 backwards, and it called 9 of the other 25 selective. Where all the functionals agreed it was right for 19 of 38. On 24 further cases it got 11, as does that same guess. This tests the slabs, the energies and that rule together, and says nothing of any one energy's accuracy. The simpler comparisons of rates that are given here weren't tested themselves, and neither they nor the methods' agreement should be read as a forecast of whether or where a film grows. Each surface is one small, ideal patch, which is taken to stay as it is. A rate is that of the most reactive site that was found, however scarce, so a face with few such sites can seem as reactive as one with many. Steps, grain boundaries, dirt, later reactions, the precursor's decomposition in the gas and the growth of nuclei are left out, so a ratio of first steps' rates isn't a film's selectivity. This method's transition states missed our check against measurements: r²SCAN+rVV10 put 18 of 19, mostly of small molecules on silicon and metals, lower against the gas than experiments do, and was off by 0.38 eV on average (76% of their mean size, or 3.7 decades in a rate at 250 °C), and rev-vdW-DF2 by 0.30 eV (59%). A second check judged r²SCAN+rVV10's mean errors by pass marks that we fixed beforehand. Its measurements are mostly of small molecules, and its desorptions mostly of weakly bound ones, near 200 K. The 55 free-energy barriers to desorption from metals were 22% off, mostly too high, which passes, but is no better than guessing one value for all (rev-vdW-DF2 was 30% off, mostly too low, and misses). Without Au and Ag r²SCAN+rVV10's error is 32%, which would miss. The 31 on bare oxides and graphite were 18% off, which passes (rev-vdW-DF2 was 29% off, and misses). The 20 prefactors of desorption were 1.5 decades off, mostly too high, which only just passes, but is no better than guessing one value for all. The 16 free-energy barriers to a first reaction on metals were 26% off, mostly too low, which misses (rev-vdW-DF2 was 26% off, mostly too low, and misses). The 14 free-energy barriers to a layer's decomposition on metals were 51% off, mostly too high, which misses, and is no better than guessing one value for all (rev-vdW-DF2 was 50% off, and misses). The worst was four times too high, in a perfect layer that left its fragments no free site, and 3 more layers gave no value. The 10 chances that a precursor reacts at a collision were 4.2 decades off, too high in 8, which misses, and is no better than guessing one value for all (rev-vdW-DF2 was 4.0 decades off, too high in 8, and misses). About half of those references are our estimates from the dose that saturates a face, whereas the calculation is for its best site. The 12 chances that H₂ or CH₄ reacts at a collision with a metal were 1.6 decades off, too high in 12, which passes (rev-vdW-DF2 was 1.0 decades off, too high in 10, and passes). The 43 full layers' densities were 27% off, which misses. On metals the outcome was right for 42 of 43 molecules that react on heating, and 18 of 27 that leave whole, which misses. Another 5 of its slowest cases hadn't ended. No rate was checked for a precursor of Mo, Ru or Hf, on a native oxide, or for any precursor on a layer. The Al₂O₃ slab isn't in its lowest form. The values here count from the slab as it was prepared, unless they say otherwise.", "definitions": "Energies are electronic ones, in eV, with no zero-point term. A binding energy, a top and a reaction energy count from the surface and the molecule apart, and are negative where they lie lower. A reaction's top is its highest saddle, or what stands in for one, and its products may lie higher still. Its barrier is that top above the whole molecule's bound state, as it's given. No barrier was searched between that state and the gas or a path's start, so the desorption barrier is taken as the binding's size. A reaction's values are those of the site where its path was followed, and its product may lie lower at another. A table of the fastest reaction's rates takes each method's own fastest at each temperature. But on a layer each reaction's way in from the gas was followed too, and gives the top where it's the harder step. A layer's loss counts from the intact layer, with any co-reactant apart. It's that of one of the better-held molecules, so a weaker one may go sooner, and the last ones later. A method that has no value for it is given r²SCAN+rVV10's in the fates. Those and the uptakes are a freshly dosed layer's, before any co-reactant. A star marks what is bound to the surface, and ·H a molecule or ligand that has taken up a hydrogen.", "rates": {"about": "Rates are by transition-state theory, from each named method's energies on r²SCAN+rVV10's structures, with a value for each temperature. The spread is the range of the methods' logarithms. rev-vdW-DF2 and optB88-vdW are close kin, so their agreement shows little. Gases are ideal, with their translation, rigid rotation, symmetry number and spin. Calculated vibrations are r²SCAN+rVV10's harmonic ones, of the whole molecule and of the surface's light atoms that it engages. A small imaginary one counts as real, and any under 50 cm⁻¹ is raised to that. Vibrations from the clean face are r²SCAN+rVV10's harmonic ones for the same sort of state without the inhibitor, so they leave out any entropy that crowding takes. Estimated vibrations come from a rule of ours, which turns a gas's rigid motions into soft vibrations and is fitted to calculated ones, so their prefactors are only typical ones. On 919 calculated states, most of them outside that fit, it misses the free energy's thermal part by 12% on average (about 13-fold in a rate at 280 °C), and by far more with bulky ligands, so it's shifted to match a like calculated state where there is one. Every site is taken to cover 0.2 nm², to match the calculated one, to ignore its neighbours and to trap each molecule that strikes it while it's empty. Desorption follows from that by detailed balance. “At once” marks a constant over kT/h, about 10¹³ s⁻¹, where this theory fails and no spread is given. A reaction's rate is how fast an unreacted site is converted for good, if that were its only reaction. A product can fall back until its by-product leaves, or until a further step uses it up, which is assumed to take a second. Only the time that a site spends unreacted is counted, so a rate can exceed that step's. A layer's group that leaves as a molecule counts as lost only once it's in the gas. An H atom that splits off an arriving molecule on a metal is assumed not to return. The rate includes the wait for a molecule, so it can't exceed the collisions, and methods that all reach that limit may still differ on the barrier. Tunnelling, other conformers and a weakly bound molecule's free gliding are left out, so the spread isn't the whole error. These are single steps on an ideal face, and not rates of growth.", "celsius": [250, 400, 550], "pressures_Pa": {"precursor": 10, "inhibitor": 100, "co-reactant": 100}}, "surfaces": {"TiN(100)": {"is": "bare TiN(100)", "work_function_eV": {"r²SCAN+rVV10": 2.79}}, "Al₂O₃": {"is": "amorphous Al₂O₃ with 7.2 OH per nm²", "note": "This is one patch of 1.1 nm² of one glass, whose sites differ from each other and from other patches'.", "slab's_band_edges_from_the_vacuum_eV": {"r²SCAN+rVV10": {"highest_filled": -6.72, "lowest_empty": -2.14}, "HSE06-D3(BJ)": {"highest_filled": -7.6, "lowest_empty": -1.92}}}}, "precursor_on_the_clean_surfaces": {"TiN(100)": {"whole_molecule": {"held_by": "2 bonds between its O and the face's Ti, 1 bond between its Mo and the face's N and 2 bonds between its Br and the face's Ti", "shortest_distances_Å": {"its O to the face's Ti": 1.9, "its Mo to the face's N": 2.03, "its Br to the face's Ti": 2.62}, "its_most_stretched_bond": "Mo–Br, by 12%", "bader_charge_of_the_bound_molecule_e": -1.55, "binding_energy_eV": {"r²SCAN+rVV10": -4.87, "rev-vdW-DF2": -4.15, "optB88-vdW": -4.35, "spread": "0.72 eV (15%)"}, "vibrations": "calculated", "desorption": {"log10_prefactor_per_second_at_400_C": 18.5, "log10_rate_constant_per_second": {"r²SCAN+rVV10": [-27.2, -17.0, -10.6], "rev-vdW-DF2": [-20.3, -11.6, -6.2], "optB88-vdW": [-22.2, -13.1, -7.4], "spread": [6.9, 5.4]}}}, "fastest_reaction_by_r²SCAN+rVV10_at_400_C": {"equation": "MoO₂Br₂ → MoO₂Br* + Br*", "doubts": ["Some of these results are doubtful; see the notes after them."], "sort": "scission of its Mo–Br bond", "lengths_at_its_top_Å": {"Mo–Br, parting": 4.06}, "bader_charge_of_the_gas's_atoms_at_its_end_e": -1.63, "reaction_energy_eV": {"r²SCAN+rVV10": -4.33, "rev-vdW-DF2": -3.59, "optB88-vdW": -3.83, "spread": "0.74 eV (17%)"}, "vibrations": "calculated", "log10_prefactor_per_second_at_400_C": 12.6, "notes_on_the_results": {"doubts": ["By r²SCAN+rVV10 at 400 °C its product mostly falls back, so its rate rests on the assumed further step, and would be higher if that is quicker."]}}}, "Al₂O₃": {"cell": "1.11 nm², 111 atoms before the gas, 1×1 k-points and 540 eV", "doubts": ["Some of these results are doubtful; see the notes after them."], "whole_molecule": {"held_by": "1 bond between its Mo and the face's O and 2 hydrogen bonds between its Br and the face's H", "shortest_distances_Å": {"its Mo to the face's O": 2.11, "its Br to the face's H": 2.46}, "its_most_stretched_bond": "Mo–Br, by 6%", "bader_charge_of_the_bound_molecule_e": -0.18, "binding_energy_eV": {"r²SCAN+rVV10": -1.74, "rev-vdW-DF2": -1.42, "optB88-vdW": -1.64, "HSE06-D3(BJ)": -1.93, "ωB97M-V": -1.8, "spread": "0.51 eV (29%)"}, "vibrations": "calculated", "desorption": {"log10_prefactor_per_second_at_400_C": 18.1, "log10_rate_constant_per_second": {"r²SCAN+rVV10": [3.0, 6.4, 8.5], "rev-vdW-DF2": [6.0, 8.8, 10.4], "optB88-vdW": [3.9, 7.1, 9.1], "HSE06-D3(BJ)": [4.9, 7.3], "ωB97M-V": [5.9, 8.1]}}}, "fastest_reaction_by_r²SCAN+rVV10_at_400_C": {"equation": "O–H* + MoO₂Br₂ → O–MoO₂Br* + HBr", "sort": "exchange of its Br with the face's O–H", "lengths_at_its_top_Å": {"O–H, parting": 1.2, "H–Br, forming": 1.72, "Mo–O, forming": 1.9}, "reaction_energy_with_the_by_product_in_the_gas_eV": {"r²SCAN+rVV10": -0.97, "rev-vdW-DF2": -0.8, "optB88-vdW": -0.93, "HSE06-D3(BJ)": -1.08, "ωB97M-V": -1.01, "spread": "0.28 eV (29%)"}, "desorption_barrier_of_the_by_product_eV": {"r²SCAN+rVV10": 0.5, "rev-vdW-DF2": 0.45, "optB88-vdW": 0.53, "HSE06-D3(BJ)": 0.56, "ωB97M-V": 0.48, "spread": "0.11 eV (22%)"}, "vibrations": "calculated", "log10_prefactor_per_second_at_400_C": 13.4}, "other_reactions": [{"equation": "O–H* + MoO₂Br₂ → O–MoOBr₂(OH)*", "r²SCAN+rVV10": {"reaction_energy_eV": -1.03}, "notes_on_the_results": {"doubts": ["At 400 °C its product mostly falls back."]}}, {"equation": "MoO₂Br₂ → MoO₂Br* + Br*", "doubts": ["Some of these results are doubtful; see the notes after them."], "r²SCAN+rVV10": {"reaction_energy_eV": -1.58}, "notes_on_the_results": {"doubts": ["At 400 °C its product mostly falls back.", "Its reaction energy is that of a lower form of the product, to which no way was calculated."]}}], "notes_on_the_results": {"doubts": ["One of the face's protons moved to, or well towards, another atom under the bound molecule. The binding includes that, and no barrier to it was searched for.", "D3's coefficients for Mo switch near these structures, by a step of about 0.10 eV for each such atom, so HSE06-D3(BJ)'s values are less sure."]}}}, "inhibitor_on_the_clean_surfaces": {"TiN(100)": {"whole_molecule": {"held_by": "1 bond between its N and the face's Ti", "shortest_distances_Å": {"its N to the face's Ti": 2.37}, "bader_charge_of_the_bound_molecule_e": -0.05, "binding_energy_eV": {"r²SCAN+rVV10": -1.35, "rev-vdW-DF2": -1.16, "optB88-vdW": -1.31, "spread": "0.19 eV (14%)"}, "vibrations": "calculated", "desorption": {"log10_prefactor_per_second_at_400_C": 17.4, "log10_rate_constant_per_second": {"r²SCAN+rVV10": [5.7, 8.3, 9.9], "rev-vdW-DF2": [7.5, 9.7, 11.1], "optB88-vdW": [6.0, 8.6, 10.2], "spread": [1.8, 1.4, 1.2]}}}, "fastest_reaction_by_r²SCAN+rVV10_at_400_C": {"equation": "aniline → NHPh* + H*, by N–H scission, with the H going to the face's N", "doubts": ["Some of these results are doubtful; see the notes after them."], "sort": "scission of its N–H bond at the face's N", "lengths_at_its_top_Å": {"N–H, parting": 1.37, "H–N, forming": 1.25}, "bader_charge_of_the_gas's_atoms_at_its_end_e": -0.31, "reaction_energy_eV": {"r²SCAN+rVV10": -0.71, "rev-vdW-DF2": -0.42, "optB88-vdW": -0.57, "spread": "0.29 eV (41%)"}, "vibrations": "calculated and estimated", "log10_prefactor_per_second_at_400_C": 12.8, "notes_on_the_results": {"doubts": ["By r²SCAN+rVV10 at 400 °C its H could return within a second, so its rate holds only if that H is carried off."]}}, "other_reactions": [{"equation": "aniline → C₆H₆N* + H*, by C–H scission, on the face's metal atoms", "doubts": ["Some of these results are doubtful; see the notes after them."], "r²SCAN+rVV10": {"reaction_energy_eV": -0.55}, "notes_on_the_results": {"doubts": ["Its reaction energy is that of a lower form of the product, to which no way was calculated."]}}, {"equation": "aniline → C₆H₆N* + H*, by C–H scission, with the H going to the face's N", "r²SCAN+rVV10": {"reaction_energy_eV": -0.03}, "notes_on_the_results": {"doubts": ["At 400 °C its product mostly falls back."]}}]}, "Al₂O₃": {"cell": "1.11 nm², 111 atoms before the gas, 1×1 k-points and 540 eV", "whole_molecule": {"held_by": "1 bond between its N and the face's Al", "shortest_distances_Å": {"its N to the face's Al": 2.1}, "its_most_stretched_bond": "N–C, by 3%", "bader_charge_of_the_bound_molecule_e": 0.04, "binding_energy_eV": {"r²SCAN+rVV10": -1.44, "rev-vdW-DF2": -1.32, "optB88-vdW": -1.52, "HSE06-D3(BJ)": -1.51, "ωB97M-V": -1.55, "spread": "0.23 eV (16%)"}, "vibrations": "calculated", "desorption": {"log10_prefactor_per_second_at_400_C": 17.8, "log10_rate_constant_per_second": {"r²SCAN+rVV10": [5.4, 8.2, 10.0], "rev-vdW-DF2": [6.6, 9.1, 10.7], "optB88-vdW": [4.7, 7.6, 9.5], "HSE06-D3(BJ)": [4.8, 7.7, 9.6], "ωB97M-V": [7.5, 9.3]}}}, "fastest_reaction_by_r²SCAN+rVV10_at_400_C": {"equation": "OH* + aniline → NHPh* + H₂O", "sort": "condensation of its N–H with the face's O–H group", "lengths_at_its_top_Å": {"N–H, parting": 1.31, "H–O, forming": 1.21, "Al–N, forming": 1.96}, "reaction_energy_with_the_by_product_in_the_gas_eV": {"r²SCAN+rVV10": 0.28, "rev-vdW-DF2": 0.31, "optB88-vdW": 0.21, "HSE06-D3(BJ)": 0.16, "ωB97M-V": 0.24, "spread": "0.15 eV (54%)"}, "the_same_with_the_product_settled_to_a_lower_form_which_the_rates_do_not_use_eV": {"r²SCAN+rVV10": 0.14, "rev-vdW-DF2": 0.18, "optB88-vdW": 0.05, "HSE06-D3(BJ)": -0.06, "ωB97M-V": 0.05, "spread": "0.24 eV (171%)"}, "desorption_barrier_of_the_by_product_eV": {"r²SCAN+rVV10": 0.61, "rev-vdW-DF2": 0.57, "optB88-vdW": 0.6, "HSE06-D3(BJ)": 0.6, "ωB97M-V": 0.57, "spread": "0.04 eV (7%)"}, "vibrations": "calculated", "log10_prefactor_per_second_at_400_C": 12.6}, "other_reactions": [{"equation": "aniline → NHPh* + H*, by N–H scission", "r²SCAN+rVV10": {"reaction_energy_eV": -0.71}, "notes_on_the_results": {"doubts": ["At 400 °C its product mostly falls back."]}}]}}, "inhibitor_layers": {"TiN(100)": {"form": "a layer of C₆H₆N from aniline, held by N–Ti bonds (aniline → C₆H₆N* + ½ H₂)", "doubts": ["Some of these results are doubtful; see the notes after them."], "molecules_in_the_cell": 8, "height_Å": 6.5, "bonds_to_the_face": {"N–Ti": {"for_each_molecule": 1.0, "mean_Å": 1.97}}, "share_of_the_face_hidden_from_above": 0.92, "widest_opening_from_above_Å": 0.9, "widest_opening_with_one_missing_Å": 2.0, "energy_of_adding_the_first_eV": {"r²SCAN+rVV10": -1.27, "rev-vdW-DF2": -0.99, "optB88-vdW": -1.19, "spread": "0.28 eV (22%)"}, "loss_by_H₂": {"equation": "C₆H₆N* + H₂ → aniline + H*", "note": "In r²SCAN+rVV10 its top is crossed far faster than this, and the rate is set by the escape of what leaves.", "reaction_energy_with_the_by_product_adsorbed_eV": {"r²SCAN+rVV10": -0.02, "rev-vdW-DF2": 0.06, "optB88-vdW": 0.09, "spread": "0.11 eV"}, "reaction_energy_with_the_by_product_in_the_gas_eV": {"r²SCAN+rVV10": 1.66, "optB88-vdW": 1.86}, "vibrations": "calculated", "log10_rate_per_molecule_per_second": {"r²SCAN+rVV10": [-7.4], "rev-vdW-DF2": [-6.9, -3.4, -1.2], "optB88-vdW": [-9.4, -5.4, -2.8]}}, "notes_on_the_results": {"doubts": ["The program warned of the cell with 4 molecules (density in vacuum).", "The program warned of the cell with 5 molecules (density in vacuum).", "The program warned of the cell with 6 molecules (density in vacuum).", "The program warned of the cell with 7 molecules (density in vacuum).", "The program warned of the cell with 8 molecules (density in vacuum).", "The program warned of the cell with 9 molecules (density in vacuum).", "The program warned of the layer with a hole (density in vacuum)."]}}, "Al₂O₃": {"form": "a layer of C₆H₆N from aniline, held by N–Al bonds, in place of some of the face's OH (aniline + OH* → C₆H₆N* + H₂O)", "molecules_in_the_cell": 5, "bonds_to_the_face": {"N–Al": {"for_each_molecule": 1.4, "mean_Å": 1.93}}, "hydrogen_bonds": {"the face's O–H to its N": {"for_each_molecule": 0.4, "mean_Å": 2.1}}, "share_of_the_face_hidden_from_above": 0.94, "widest_opening_from_above_Å": 1.5, "widest_opening_with_one_missing_Å": 2.7, "face's_protons_left_in_the_cell": {"O–H": 3}, "energy_of_adding_the_first_eV": {"r²SCAN+rVV10": 0.14, "rev-vdW-DF2": 0.19, "optB88-vdW": 0.05, "HSE06-D3(BJ)": -0.06, "ωB97M-V": 0.06, "spread": "0.25 eV (179%)"}, "loss_by_heat": {"equation": "C₆H₆N* + H* → aniline", "doubts": ["Some of these results are doubtful; see the notes after them."], "note": "In r²SCAN+rVV10 its top is crossed far faster than this, and the rate is set by the escape of what leaves.", "reaction_energy_with_the_by_product_adsorbed_eV": {"r²SCAN+rVV10": -0.53, "rev-vdW-DF2": -0.49, "optB88-vdW": -0.52, "HSE06-D3(BJ)": -0.57, "ωB97M-V": -0.64, "spread": "0.15 eV (28%)"}, "reaction_energy_with_the_by_product_in_the_gas_eV": {"r²SCAN+rVV10": 1.11, "rev-vdW-DF2": 1.03, "optB88-vdW": 1.32, "HSE06-D3(BJ)": 1.11, "ωB97M-V": 1.23, "spread": "0.29 eV (26%)"}, "vibrations": "calculated", "log10_rate_per_molecule_per_second": {"r²SCAN+rVV10": [4.2, 7.5, 9.5], "rev-vdW-DF2": [5.4, 8.4, 10.2], "optB88-vdW": [6.0, 8.3], "HSE06-D3(BJ)": [3.9, 7.2, 9.2], "ωB97M-V": [2.1, 5.8, 8.1]}, "notes_on_the_results": {"doubts": ["The layer is crowded, in that its weakest molecule gains 0.3 eV less than a lone one in r²SCAN+rVV10. Any one molecule's loss can relieve that, so a fast loss may only thin the layer."]}}, "loss_by_H₂": {"equation": "C₆H₆N* + H₂ → aniline + H*", "doubts": ["Some of these results are doubtful; see the notes after them."], "reaction_energy_with_the_by_product_in_the_gas_eV": {"r²SCAN+rVV10": 1.55, "rev-vdW-DF2": 1.4, "optB88-vdW": 1.68, "HSE06-D3(BJ)": 1.52, "ωB97M-V": 1.68, "spread": "0.28 eV (18%)"}, "vibrations": "calculated", "log10_rate_per_molecule_per_second": {"r²SCAN+rVV10": [-12.8, -9.1, -6.8], "rev-vdW-DF2": [-12.7, -9.0, -6.7], "optB88-vdW": [-12.9, -9.2, -6.8], "HSE06-D3(BJ)": [-13.0, -9.3, -6.9], "ωB97M-V": [-14.3, -10.2, -7.7], "spread": [1.2, 1.0]}, "notes_on_the_results": {"doubts": ["The layer is crowded, in that its weakest molecule gains 0.3 eV less than a lone one in r²SCAN+rVV10. Any one molecule's loss can relieve that, so a fast loss may only thin the layer."]}}, "notes_on_the_results": {"doubts": ["At 200 °C, with the inhibitor at 100 Pa and what it gives off at 0.1 Pa, this layer's free energy is about 1.2 eV a cell above that of the clean face, by r²SCAN+rVV10 and a lone molecule's thermal terms. So it would fill only with more of the inhibitor, or less of that gas."]}}}, "precursor_on_a_full_layer": {"TiN(100)": {"cell": "1.78 nm², with 264 atoms in the slab and its layer, 2×2 k-points and a cutoff of 540 eV", "not_searched": ["The products of scission of its Mo–Br bond didn't keep their bonds as DFT relaxed them."], "whole_molecule": {"held_by": "no bond or hydrogen bond, going by distances", "shortest_distances_Å": {"its O to an inhibitor's H": 2.46}, "bader_charge_of_the_bound_molecule_e": -0.29, "binding_energy_eV": {"r²SCAN+rVV10": -0.44, "rev-vdW-DF2": -0.37, "optB88-vdW": -0.51, "spread": "0.14 eV (32%)"}, "vibrations": "estimated", "desorption": {"log10_rate_constant_per_second": {"r²SCAN+rVV10": ["at once", "at once", "at once"], "rev-vdW-DF2": ["at once", "at once", "at once"], "optB88-vdW": ["at once", "at once", "at once"]}}}, "notes_on_the_results": {"doubts": ["The whole precursor binds more strongly once it has entered between the inhibitors, which is listed as a reaction."]}}, "Al₂O₃": {"note": "These take the layer as given, though r²SCAN+rVV10 doesn't show it to stay at 250 or 400 or 550 °C.", "cell": "1.11 nm², with 166 atoms in the slab and its layer, 1×1 k-points and a cutoff of 540 eV", "doubts": ["Some of these results are doubtful; see the notes after them."], "not_searched": ["The clean face's reaction O–H* + MoO₂Br₂ → O–MoOBr₂(OH)* wasn't searched here.", "The products of scission of its Mo–Br bond didn't keep their bonds as DFT relaxed them."], "whole_molecule": {"held_by": "no bond or hydrogen bond, going by distances", "shortest_distances_Å": {"its Mo to an inhibitor's H": 3.21}, "height_of_its_Mo_above_the_undisturbed_layer's_highest_heavy_atom_Å": 2.5, "bader_charge_of_the_bound_molecule_e": -0.03, "binding_energy_eV": {"r²SCAN+rVV10": -0.32, "rev-vdW-DF2": -0.27, "optB88-vdW": -0.41, "HSE06-D3(BJ)": -0.41, "spread": "0.14 eV (44%)"}, "vibrations": "estimated", "desorption": {"log10_rate_constant_per_second": {"r²SCAN+rVV10": ["at once", "at once", "at once"], "rev-vdW-DF2": ["at once", "at once", "at once"], "optB88-vdW": ["at once", "at once", "at once"], "HSE06-D3(BJ)": ["at once", "at once", "at once"]}}}, "notes_on_the_results": {"doubts": ["D3's coefficients for Mo switch near these structures, by a step of about 0.16 eV for each such atom, so HSE06-D3(BJ)'s values are less sure."]}}}, "precursor_on_a_layer_with_one_molecule_missing": {"TiN(100)": {"cell": "1.78 nm², with 251 atoms in the slab and its layer, 2×2 k-points and a cutoff of 540 eV", "whole_molecule": {"held_by": "bonding of its O to the face's Ti, bonding of its Mo to the face's N, bonding of its Br to the face's Ti, bonding of its Mo to an inhibitor's N, hydrogen bonding of its Br to an inhibitor's H and hydrogen bonding of its O to an inhibitor's H", "shortest_distances_Å": {"its Mo to the face's N": 2.11, "its O to the face's Ti": 1.85}, "bader_charge_of_the_bound_molecule_e": -1.24, "binding_energy_eV": {"r²SCAN+rVV10": -3.92, "rev-vdW-DF2": -3.39, "optB88-vdW": -3.67, "spread": "0.53 eV (14%)"}, "vibrations": "estimated", "desorption": {"log10_prefactor_per_second_at_400_C": 19.1, "log10_rate_constant_per_second": {"r²SCAN+rVV10": [-18.0, -9.7], "rev-vdW-DF2": [-12.9, -5.8, -1.2], "optB88-vdW": [-15.6, -7.9, -3.0]}}}, "reactions": "No further reaction was searched, since in the learned potential the precursor reacts freely with the face itself. The products of scission of its Mo–Br bond didn't keep their bonds as DFT relaxed them."}, "Al₂O₃": {"note": "These take the layer as given, though r²SCAN+rVV10 doesn't show it to stay at 250 or 400 or 550 °C.", "cell": "1.11 nm², with 155 atoms in the slab and its layer, 1×1 k-points and a cutoff of 540 eV", "doubts": ["Some of these results are doubtful; see the notes after them."], "not_searched": ["The clean face's reaction O–H* + MoO₂Br₂ → O–MoOBr₂(OH)* wasn't searched here.", "The products of scission of its Mo–Br bond didn't keep their bonds as DFT relaxed them."], "whole_molecule": {"held_by": "bonding of its Br to the face's Al, bonding of its Mo to the face's O, hydrogen bonding of its O to the face's H and hydrogen bonding of its O to an inhibitor's H", "shortest_distances_Å": {"its O to the face's H": 1.99, "its Mo to the face's O": 2.24, "its Br to the face's Al": 2.62}, "height_of_its_Mo_above_the_undisturbed_layer's_highest_heavy_atom_Å": -2.8, "bader_charge_of_the_bound_molecule_e": -0.2, "binding_energy_eV": {"r²SCAN+rVV10": -0.73, "rev-vdW-DF2": -0.48, "optB88-vdW": -0.74, "HSE06-D3(BJ)": -0.89, "spread": "0.41 eV (56%)"}, "vibrations": "estimated", "desorption": {"log10_prefactor_per_second_at_400_C": 18.0, "log10_rate_constant_per_second": {"r²SCAN+rVV10": [10.8, 12.4, "at once"], "rev-vdW-DF2": ["at once", "at once", "at once"], "optB88-vdW": [10.7, 12.4, "at once"], "HSE06-D3(BJ)": [9.2, 11.2, 12.4]}}}, "fastest_reaction_by_r²SCAN+rVV10_at_400_C": {"equation": "[C₆H₅N]H* + MoO₂Br₂ → [C₆H₅N]MoO₂Br* + HBr, where the inhibitor's group is in square brackets", "sort": "an attack at the inhibitor's own N–H", "lengths_at_its_top_Å": {"N–H, parting": 1.55, "H–Br, forming": 1.59, "Mo–N, forming": 2.02}, "reaction_energy_with_the_by_product_in_the_gas_eV": {"r²SCAN+rVV10": 0.1, "rev-vdW-DF2": 0.16, "optB88-vdW": 0.02, "HSE06-D3(BJ)": -0.11, "spread": "0.27 eV (270%)"}, "vibrations": "calculated and estimated", "log10_prefactor_per_second_at_400_C": 13.2}, "notes_on_the_results": {"doubts": ["D3's coefficients for Mo switch near these structures, by a step of about 0.15 eV for each such atom, so HSE06-D3(BJ)'s values are less sure."]}}}, "comparison": {"about": "These are calculated steps on ideal slabs, and no forecast of whether or where a film grows, even where the methods agree. A rule that we built on such steps called 22 of 50 published cases of selective deposition rightly (44%), where always saying “no selectivity” gets 25. What follows comes from the same states as the rates above. The precursor's uptake is how often an empty site gains it for at least a second. Where the bound molecule stays that long, every collision is assumed to count, less any that a calculated saddle before that state turns back. Otherwise it's the collisions times the chance of its likeliest reaction that leaves its central atom there. It has a range where a product can fall back or carry that atom off, or where the whole molecule, if it ignored its neighbours, would fill most sites but leaves within a second, as the further step that uses that state up takes a second or no time. Where r²SCAN+rVV10 has a by-product leave within that second, its calculated exit is the further step, and gives no range. By our own criterion the inhibitor stays where a lone molecule takes the layer's form within 100 s at 100 Pa, and then can't return to the gas within a second. A form that loses an H to a metal, or an acidic one to a bare metallic nitride's N or a metal's adsorbed O (whose hop to the metal is assumed), stays instead unless it's over 0.2 eV uphill in free energy, with that H adsorbed or gone as H₂ at 0.1 Pa, and always where we lack the H's energy. The layer is then taken to be complete, unless heat removes one of its molecules, or takes one over the top of a scission on a metal (other than a β hydrogen's), within a second, which may only thin it, and the precursor then has no rate. Nor has it where a form that wouldn't last crosses such a top, or loses one of two fragments other than H, sooner than it returns to the gas. Otherwise, where no form stays the surface is taken to be clean, though a few molecules may still break there, and where only another form does, whose layer wasn't calculated, the precursor has no rate. A layer is full by our own cut-off on what a further molecule gains, and a missing molecule's site is as it was before the inhibitor came. Further bonds, cross-links and reactions of a molecule's leftover ligands are left out, and only a few sorts of loss were searched. A form that has given off a by-product is assumed not to return, though on a hydroxylated oxide it might, by taking a neighbouring OH's proton.", "the_inhibitor's_fate": {"TiN(100)": {"note": "These leave out its decomposition, which has no calculated rate.", "r²SCAN+rVV10": ["stays unless it decomposes", "stays unless it decomposes", "stays unless it decomposes"], "rev-vdW-DF2": ["stays unless it decomposes", "stays unless it decomposes", "stays but may not fill its layer"], "optB88-vdW": ["stays unless it decomposes", "stays unless it decomposes", "stays unless it decomposes"]}, "Al₂O₃": {"r²SCAN+rVV10": ["thins or decomposes", "thins or decomposes", "thins or decomposes"], "rev-vdW-DF2": ["reacts too slowly to stay", "thins or decomposes", "thins or decomposes"], "optB88-vdW": ["thins or decomposes", "thins or decomposes", "thins or decomposes"], "HSE06-D3(BJ)": ["thins or decomposes", "thins or decomposes", "thins or decomposes"], "ωB97M-V": ["reacts too slowly to stay", "thins or decomposes", "thins or decomposes"]}}, "log10_of_the_precursor's_uptake_on_TiN(100)_over_that_on_Al₂O₃": {"without the inhibitor": {"r²SCAN+rVV10": [0.0, 0.0, 0.0], "rev-vdW-DF2": [0.0, 0.1, 0.5], "optB88-vdW": [0.0, 0.0, 0.1], "spread": [0.0, 0.1, 0.5]}}, "at_400_C": {"the inhibitor": "By r²SCAN+rVV10, on TiN(100) the inhibitor stays unless it decomposes, and on Al₂O₃ it thins or decomposes. On TiN(100) the layer's form lasts only if the H that it loses is carried off. On TiN(100) no rate is given for the layer's loss by heat. On Al₂O₃ heat removes a better-held molecule of the layer in about 10^-7 s (C₆H₆N* + H* → aniline, +1.1 eV). What that leaves can differ from the calculated gap.", "without the inhibitor": "By r²SCAN+rVV10, on TiN(100) the precursor binds by 4.9 eV and stays, and is assumed to be taken up at every collision, which is an upper limit, as any barrier on its way in is left out. On Al₂O₃ the precursor is taken up by reacting (O–H* + MoO₂Br₂ → O–MoO₂Br* + HBr), at about 10^4 s⁻¹. Its calculated uptake is within tenfold on the two by all 3 methods. It's over 1 s⁻¹ on both by all 3 methods."}}, "run_times": {"about": "Measured hours of all the calculations that this pair draws on, most of which other records share. A card is a GPU.", "programs": ["dft", "dft", "PET-MAD-S 1.6.0", "simple-dftd3 1.7"], "r²SCAN+rVV10": {"core_hours": 1195.19}, "rev-vdW-DF2": {"core_hours": 156.6}, "optB88-vdW": {"core_hours": 171.89}, "HSE06-D3(BJ)": {"core_hours": 38.4, "card_hours": 0.12}, "ωB97M-V": {"core_hours": 35.39, "card_hours": 0.18}, "searches, and other runs": {"core_hours": 929.89, "card_hours": 0.31}}}